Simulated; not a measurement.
{"title": "A matched pair for the selective deposition of Ru: Ru(tmm)(CO)₃, with iPrOH as the inhibitor, on Ru(0001) and on SiO₂", "precursor": "Ru(tmm)(CO)₃ [tricarbonyl(trimethylenemethane)ruthenium]", "inhibitor": "iPrOH [isopropanol]", "co-reactant": "H₂ [hydrogen]", "series": ["Selective deposition: Ru(tmm)(CO)₃ [tricarbonyl(trimethylenemethane)ruthenium], after each inhibitor, on two surfaces. The first is bare Ru(0001), and the second is amorphous SiO₂ with 4.1 OH per nm²"], "method": "Plane-wave PAW DFT, on periodic slabs. Learned potentials quenched any glass and proposed the poses and paths, and r²SCAN+rVV10 refined the lowest, so it gives the structures, bond lengths and charges. The other functionals' energies are single points on those structures, with hybrids only where the slab has a gap. A lower pose or path may exist, and only a few sorts of first reaction were searched. On a layer those were up to three sorts at what is left of the surface, and one attack on the inhibitor.", "known_errors": "Such calculations failed our test of whether they predict a measured selectivity. A kinetic rule, which we fixed beforehand, turned their energies into a call of growth on one surface, on the other, or with no selectivity. It was right for 22 of 50 published cases (44%), where always saying “no selectivity” is right for 25. Of the 25 selective cases it got 6 and had 3 backwards, and it called 9 of the other 25 selective. Where all the functionals agreed it was right for 19 of 38. On 24 further cases it got 11, as does that same guess. This tests the slabs, the energies and that rule together, and says nothing of any one energy's accuracy. The simpler comparisons of rates that are given here weren't tested themselves, and neither they nor the methods' agreement should be read as a forecast of whether or where a film grows. Each surface is one small, ideal patch, which is taken to stay as it is. A rate is that of the most reactive site that was found, however scarce, so a face with few such sites can seem as reactive as one with many. Steps, grain boundaries, dirt, later reactions, the precursor's decomposition in the gas and the growth of nuclei are left out, so a ratio of first steps' rates isn't a film's selectivity. This method's transition states missed our check against measurements: r²SCAN+rVV10 put 18 of 19, mostly of small molecules on silicon and metals, lower against the gas than experiments do, and was off by 0.38 eV on average (76% of their mean size, or 3.7 decades in a rate at 250 °C), and rev-vdW-DF2 by 0.30 eV (59%). A second check judged r²SCAN+rVV10's mean errors by pass marks that we fixed beforehand. Its measurements are mostly of small molecules, and its desorptions mostly of weakly bound ones, near 200 K. The 55 free-energy barriers to desorption from metals were 22% off, mostly too high, which passes, but is no better than guessing one value for all (rev-vdW-DF2 was 30% off, mostly too low, and misses). Without Au and Ag r²SCAN+rVV10's error is 32%, which would miss. The 31 on bare oxides and graphite were 18% off, which passes (rev-vdW-DF2 was 29% off, and misses). The 20 prefactors of desorption were 1.5 decades off, mostly too high, which only just passes, but is no better than guessing one value for all. The 16 free-energy barriers to a first reaction on metals were 26% off, mostly too low, which misses (rev-vdW-DF2 was 26% off, mostly too low, and misses). The 14 free-energy barriers to a layer's decomposition on metals were 51% off, mostly too high, which misses, and is no better than guessing one value for all (rev-vdW-DF2 was 50% off, and misses). The worst was four times too high, in a perfect layer that left its fragments no free site, and 3 more layers gave no value. The 10 chances that a precursor reacts at a collision were 4.2 decades off, too high in 8, which misses, and is no better than guessing one value for all (rev-vdW-DF2 was 4.0 decades off, too high in 8, and misses). About half of those references are our estimates from the dose that saturates a face, whereas the calculation is for its best site. The 12 chances that H₂ or CH₄ reacts at a collision with a metal were 1.6 decades off, too high in 12, which passes (rev-vdW-DF2 was 1.0 decades off, too high in 10, and passes). The 43 full layers' densities were 27% off, which misses. On metals the outcome was right for 42 of 43 molecules that react on heating, and 18 of 27 that leave whole, which misses. Another 5 of its slowest cases hadn't ended. No rate was checked for a precursor of Mo, Ru or Hf, on a native oxide, or for any precursor on a layer. The SiO₂ slab isn't in its lowest form. The values here count from the slab as it was prepared, unless they say otherwise.", "definitions": "Energies are electronic ones, in eV, with no zero-point term. A binding energy, a top and a reaction energy count from the surface and the molecule apart, and are negative where they lie lower. A reaction's top is its highest saddle, or what stands in for one, and its products may lie higher still. Its barrier is that top above the whole molecule's bound state, as it's given. No barrier was searched between that state and the gas or a path's start, so the desorption barrier is taken as the binding's size. A reaction's values are those of the site where its path was followed, and its product may lie lower at another. A table of the fastest reaction's rates takes each method's own fastest at each temperature. But on a layer each reaction's way in from the gas was followed too, and gives the top where it's the harder step. A layer's loss counts from the intact layer, with any co-reactant apart. It's that of one of the better-held molecules, so a weaker one may go sooner, and the last ones later. A method that has no value for it is given r²SCAN+rVV10's in the fates. Those and the uptakes are a freshly dosed layer's, before any co-reactant. A star marks what is bound to the surface, and ·H a molecule or ligand that has taken up a hydrogen.", "rates": {"about": "Rates are by transition-state theory, from each named method's energies on r²SCAN+rVV10's structures, with a value for each temperature. The spread is the range of the methods' logarithms. rev-vdW-DF2 and optB88-vdW are close kin, so their agreement shows little. Gases are ideal, with their translation, rigid rotation, symmetry number and spin. Calculated vibrations are r²SCAN+rVV10's harmonic ones, of the whole molecule and of the surface's light atoms that it engages. A small imaginary one counts as real, and any under 50 cm⁻¹ is raised to that. Estimated vibrations come from a rule of ours, which turns a gas's rigid motions into soft vibrations and is fitted to calculated ones, so their prefactors are only typical ones. On 919 calculated states, most of them outside that fit, it misses the free energy's thermal part by 12% on average (about 13-fold in a rate at 280 °C), and by far more with bulky ligands, so it's shifted to match a like calculated state where there is one. For a bulky precursor that is bonded or reacting on an insulator's layer, that shift instead comes from fits of ours to how tightly its structure is held, made on about 4,000 calculated states. With each face left out in turn, they miss those states' thermal part by 5% on average (about threefold in a rate at 250 °C). They're less sure in the most crowded states, and at a top that is no saddle. On a conductor's layer the same fits are used, and are less sure, since they were made on insulators. They're corrected there by half of their mean miss on the clean face, for that precursor or else for others. Every site is taken to cover 0.2 nm², to match the calculated one, to ignore its neighbours and to trap each molecule that strikes it while it's empty. Desorption follows from that by detailed balance. “At once” marks a constant over kT/h, about 10¹³ s⁻¹, where this theory fails and no spread is given. A reaction's rate is how fast an unreacted site is converted for good, if that were its only reaction. A product can fall back until its by-product leaves, or until a further step uses it up, which is assumed to take a second. Only the time that a site spends unreacted is counted, so a rate can exceed that step's. A layer's group that leaves as a molecule counts as lost only once it's in the gas. An H atom that splits off an arriving molecule on a metal is assumed not to return. The rate includes the wait for a molecule, so it can't exceed the collisions, and methods that all reach that limit may still differ on the barrier. Tunnelling, other conformers and a weakly bound molecule's free gliding are left out, so the spread isn't the whole error. These are single steps on an ideal face, and not rates of growth.", "celsius": [150, 250, 350], "pressures_Pa": {"precursor": 10, "inhibitor": 100, "co-reactant": 100}}, "surfaces": {"Ru(0001)": {"is": "bare Ru(0001)", "work_function_eV": {"r²SCAN+rVV10": 5.15}}, "SiO₂": {"is": "amorphous SiO₂ with 4.1 OH per nm²", "note": "This is one patch of 1.5 nm² of one glass, whose sites differ from each other and from other patches'. It has strained small rings, and hollows about 5 Å deep.", "its_form_here": "These are the values of another form of the surface, 0.02 eV below the prepared one in r²SCAN+rVV10, to which it relaxed once a molecule was taken off.", "slab's_band_edges_from_the_vacuum_eV": {"r²SCAN+rVV10": {"highest_filled": -7.92, "lowest_empty": -1.73}, "HSE06-D3(BJ)": {"highest_filled": -8.86, "lowest_empty": -1.55}}}}, "precursor_on_the_clean_surfaces": {"Ru(0001)": {"cell": "1.01 nm², 64 atoms before the gas, 3×3 k-points and 540 eV", "doubts": ["Some of these results are doubtful; see the notes after them."], "whole_molecule": {"held_by": "10 bonds between its C and the face's Ru, 3 bonds between its Ru and the face's Ru and 1 bond between its O and the face's Ru", "shortest_distances_Å": {"its C to the face's Ru": 2.0, "its Ru to the face's Ru": 2.66, "its O to the face's Ru": 2.19}, "its_most_stretched_bond": "Ru–C, by 61%", "bader_charge_of_the_bound_molecule_e": -1.39, "binding_energy_eV": {"r²SCAN+rVV10": -4.17, "rev-vdW-DF2": -3.54, "optB88-vdW": -3.2, "spread": "0.97 eV (23%)"}, "vibrations": "calculated", "desorption": {"log10_prefactor_per_second_at_250_C": 18.9, "log10_rate_constant_per_second": {"r²SCAN+rVV10": [-32.3, -22.5, -15.8], "rev-vdW-DF2": [-24.7, -16.3, -10.7], "optB88-vdW": [-20.7, -13.1, -8.0], "spread": [11.6, 9.4, 7.8]}}}, "fastest_reaction_by_r²SCAN+rVV10_at_250_C": {"equation": "Ru(tmm)(CO)₃ → C₇H₅O₃Ru* + H*, by C–H scission", "doubts": ["Its top is the highest structure on the lowest way through all that DFT's search calculated, and may be no true saddle.", "Some of these results are doubtful; see the notes after them."], "sort": "scission of one of its C–H bonds", "lengths_at_its_top_Å": {"C–H, parting": 1.57}, "bader_charge_of_the_gas's_atoms_at_its_end_e": -1.74, "barrier_eV": {"r²SCAN+rVV10": 0.26, "rev-vdW-DF2": 0.26, "optB88-vdW": 0.31, "spread": "0.05 eV (19%)"}, "top_eV": {"r²SCAN+rVV10": -3.91, "rev-vdW-DF2": -3.27, "optB88-vdW": -2.89, "spread": "1.02 eV (26%)"}, "reaction_energy_eV": {"r²SCAN+rVV10": -4.55, "rev-vdW-DF2": -3.88, "optB88-vdW": -3.49, "spread": "1.06 eV (23%)"}, "vibrations": "calculated", "log10_prefactor_per_second_at_250_C": 13.1, "notes_on_the_results": {"doubts": ["An approximate top stands in for its transition state, so its rate is rough."]}}, "log10_rate_of_the_fastest_reaction_per_site_per_second": {"r²SCAN+rVV10": [4.2, 4.2, 4.1], "rev-vdW-DF2": [4.2, 4.2, 4.1], "optB88-vdW": [4.2, 4.2, 4.1], "spread": [0.0, 0.0, 0.0]}, "other_reactions": [{"equation": "Ru(tmm)(CO)₃ → Ru(tmm)(CO)₂* + CO*", "doubts": ["Some of these results are doubtful; see the notes after them."], "r²SCAN+rVV10": {"reaction_energy_eV": -4.26}, "notes_on_the_results": {"doubts": ["At 250 °C its product mostly falls back.", "Its top has no imaginary vibration among the atoms that were moved, so it's very flat, or needs more of the face to move.", "Its reaction energy is that of a lower form of the product, to which no way was calculated."]}}], "notes_on_the_results": {"doubts": ["The bound molecule has a bond far longer than in the gas (Ru–C, by 61%), so it's only loosely called whole. Its binding, and the barriers that count from it, are those of a molecule that has already opened or partly come apart."]}}, "SiO₂": {"cell": "1.45 nm², 101 atoms before the gas, 1×1 k-points and 540 eV", "whole_molecule": {"held_by": "1 hydrogen bond between its O and the face's H", "shortest_distances_Å": {"its O to the face's H": 2.04}, "bader_charge_of_the_bound_molecule_e": 0.04, "binding_energy_eV": {"r²SCAN+rVV10": -0.86, "rev-vdW-DF2": -0.73, "optB88-vdW": -1.06, "HSE06-D3(BJ)": -0.93, "ωB97M-V": -0.89, "spread": "0.33 eV (38%)"}, "vibrations": "calculated", "desorption": {"log10_prefactor_per_second_at_250_C": 17.6, "log10_rate_constant_per_second": {"r²SCAN+rVV10": [8.8, 10.5, 11.6], "rev-vdW-DF2": [10.3, 11.7, 12.7], "optB88-vdW": [6.3, 8.5, 9.9], "HSE06-D3(BJ)": [7.9, 9.8, 11.0], "ωB97M-V": [8.4, 10.2, 11.4], "spread": [4.0, 3.2, 2.8]}}}, "fastest_reaction_by_r²SCAN+rVV10_at_250_C": {"equation": "O–H* + Ru(tmm)(CO)₃ → O–Ru(CO)₃(tmm·H)*", "doubts": ["Some of these results are doubtful; see the notes after them."], "sort": "addition of the face's O–H to its tmm ligand and its Ru", "lengths_at_its_top_Å": {"O–H, parting": 1.51, "H–C, forming": 1.3, "Ru–O, forming": 3.41}, "bader_charge_of_the_gas's_atoms_at_its_end_e": 0.73, "barrier_eV": {"r²SCAN+rVV10": 1.03, "rev-vdW-DF2": 0.96, "optB88-vdW": 0.96, "HSE06-D3(BJ)": 1.05, "ωB97M-V": 1.02, "spread": "0.09 eV (9%)"}, "top_eV": {"r²SCAN+rVV10": 0.17, "rev-vdW-DF2": 0.24, "optB88-vdW": -0.1, "HSE06-D3(BJ)": 0.12, "ωB97M-V": 0.13, "spread": "0.34 eV (200%)"}, "reaction_energy_eV": {"r²SCAN+rVV10": -1.23, "rev-vdW-DF2": -1.05, "optB88-vdW": -1.39, "HSE06-D3(BJ)": -1.19, "ωB97M-V": -1.33, "spread": "0.34 eV (28%)"}, "vibrations": "calculated", "log10_prefactor_per_second_at_250_C": 12.0, "notes_on_the_results": {"doubts": ["By r²SCAN+rVV10 at 250 °C its product mostly falls back, so its rate rests on the assumed further step, and would be higher if that is quicker.", "Its reaction energy is that of a lower form of the product, to which no way was calculated."]}}, "log10_rate_of_the_fastest_reaction_per_site_per_second": {"r²SCAN+rVV10": [-3.4, -3.8, -5.5], "rev-vdW-DF2": [-4.3, -5.5, -6.9], "optB88-vdW": [-0.3, -2.2, -4.2], "HSE06-D3(BJ)": [-2.8, -4.1, -5.8], "ωB97M-V": [-3.0, -3.0, -4.6], "spread": [4.0, 3.3, 2.7]}, "other_reactions": [{"equation": "Ru(tmm)(CO)₃ → Ru(tmm)(CO)₂* + CO", "doubts": ["Some of these results are doubtful; see the notes after them."], "r²SCAN+rVV10": {"reaction_energy_with_the_by_product_in_the_gas_eV": 0.93}, "notes_on_the_results": {"doubts": ["Its saddle is very loose, or another motion's."]}}]}}, "inhibitor_on_the_clean_surfaces": {"Ru(0001)": {"cell": "1.01 nm², 64 atoms before the gas, 3×3 k-points and 540 eV", "whole_molecule": {"held_by": "1 bond between its O and the face's Ru", "shortest_distances_Å": {"its O to the face's Ru": 2.24}, "bader_charge_of_the_bound_molecule_e": 0.02, "binding_energy_eV": {"r²SCAN+rVV10": -1.09, "rev-vdW-DF2": -0.89, "optB88-vdW": -0.94, "spread": "0.20 eV (18%)"}, "vibrations": "calculated", "desorption": {"log10_prefactor_per_second_at_250_C": 16.6, "log10_rate_constant_per_second": {"r²SCAN+rVV10": [4.5, 6.8, 8.4], "rev-vdW-DF2": [6.9, 8.8, 10.0], "optB88-vdW": [6.3, 8.3, 9.6], "spread": [2.4, 2.0, 1.6]}}}, "fastest_reaction_by_r²SCAN+rVV10_at_250_C": {"equation": "iPrOH → OiPr* + H*, by O–H scission", "sort": "scission of its O–H bond", "lengths_at_its_top_Å": {"O–H, parting": 1.42}, "bader_charge_of_the_gas's_atoms_at_its_end_e": -0.78, "barrier_eV": {"r²SCAN+rVV10": 0.75, "rev-vdW-DF2": 0.7, "optB88-vdW": 0.76, "spread": "0.06 eV (8%)"}, "vibrations": "calculated and estimated", "log10_prefactor_per_second_at_250_C": 12.7}, "log10_rate_of_the_fastest_reaction_per_site_per_second": {"r²SCAN+rVV10": [5.5, 5.4, 5.2], "rev-vdW-DF2": [5.3, 4.8, 4.3], "optB88-vdW": [5.2, 4.7, 4.2], "spread": [0.3, 0.7, 1.0]}, "other_reactions": [{"equation": "iPrOH → C₃H₇O* + H*, by C–H scission", "doubts": ["Some of these results are doubtful; see the notes after them."], "notes_on_the_results": {"doubts": ["Its reaction energy is that of a lower form of the product, to which no way was calculated."]}}]}, "SiO₂": {"cell": "1.45 nm², 101 atoms before the gas, 1×1 k-points and 540 eV", "whole_molecule": {"held_by": "1 hydrogen bond between its O and the face's H and 1 hydrogen bond between its H and the face's O", "shortest_distances_Å": {"its O to the face's H": 1.59, "its H to the face's O": 1.89}, "bader_charge_of_the_bound_molecule_e": 0.05, "binding_energy_eV": {"r²SCAN+rVV10": -1.09, "rev-vdW-DF2": -1.05, "optB88-vdW": -1.22, "HSE06-D3(BJ)": -1.11, "ωB97M-V": -1.06, "spread": "0.17 eV (16%)"}, "vibrations": "calculated", "desorption": {"log10_prefactor_per_second_at_250_C": 17.3, "log10_rate_constant_per_second": {"r²SCAN+rVV10": [5.5, 7.8, 9.3], "rev-vdW-DF2": [5.9, 8.1, 9.6], "optB88-vdW": [3.9, 6.5, 8.2], "HSE06-D3(BJ)": [5.2, 7.5, 9.1], "ωB97M-V": [5.8, 8.0, 9.5], "spread": [2.0, 1.6, 1.4]}}}, "fastest_reaction_by_r²SCAN+rVV10_at_250_C": {"equation": "OH* + iPrOH → OiPr* + H₂O", "sort": "condensation of its O–H with the face's O–H group", "lengths_at_its_top_Å": {"O–H, parting": 1.16, "Si–O, forming": 1.79, "H–O, forming": 1.2}, "barrier_eV": {"r²SCAN+rVV10": 1.44, "rev-vdW-DF2": 1.44, "optB88-vdW": 1.55, "HSE06-D3(BJ)": 1.63, "ωB97M-V": 1.59, "spread": "0.19 eV (13%)"}, "reaction_energy_with_the_by_product_in_the_gas_eV": {"r²SCAN+rVV10": -0.15, "rev-vdW-DF2": -0.14, "optB88-vdW": -0.22, "HSE06-D3(BJ)": -0.16, "ωB97M-V": -0.19, "spread": "0.08 eV (53%)"}, "desorption_barrier_of_the_by_product_eV": "The products lie under 0.1 eV higher apart than where the path ended, which may be a strained state.", "vibrations": "calculated", "log10_prefactor_per_second_at_250_C": 11.5}, "log10_rate_of_the_fastest_reaction_per_site_per_second": {"r²SCAN+rVV10": [-3.1, -3.1, -2.7], "rev-vdW-DF2": [-3.6, -3.6, -3.1], "optB88-vdW": [-3.8, -2.9, -2.5], "HSE06-D3(BJ)": [-4.0, -4.3, -4.1], "ωB97M-V": [-4.0, -3.9, -4.1], "spread": [0.9, 1.4, 1.6]}, "other_reactions": [{"equation": "iPrOH → OiPr* + H*, by O–H scission, opening one of the face's Si–O bonds", "doubts": ["Some of these results are doubtful; see the notes after them."], "notes_on_the_results": {"doubts": ["At 250 °C its product mostly falls back.", "A stretch of its way has no located saddle, and a higher one may lie there.", "A path with a saddle 0.37 eV lower was passed over, for its poorer product or its other stages."]}}]}}, "inhibitor_layers": {"Ru(0001)": {"form": "a layer of C₃H₇O from iPrOH, held by O–Ru bonds (iPrOH → C₃H₇O* + ½ H₂)", "molecules_in_the_cell": 6, "molecules_per_nm2": 3.8, "height_Å": 4.6, "bonds_to_the_face": {"O–Ru": {"for_each_molecule": 3.0, "mean_Å": 2.17}}, "share_of_the_face_hidden_from_above": 0.88, "widest_opening_from_above_Å": 2.4, "widest_opening_with_one_missing_Å": 3.6, "energy_of_adding_the_first_eV": {"r²SCAN+rVV10": -1.24, "rev-vdW-DF2": -1.09, "optB88-vdW": -1.18, "spread": "0.15 eV (12%)"}, "loss_by_heat": {"equation": "C₃H₇O* → C₃H₆O + H*", "doubts": ["Some of these results are doubtful; see the notes after them."], "top_eV": {"r²SCAN+rVV10": 0.93, "rev-vdW-DF2": 0.89, "optB88-vdW": 0.92, "spread": "0.04 eV (4%)"}, "reaction_energy_with_the_by_product_in_the_gas_eV": {"r²SCAN+rVV10": 1.16, "rev-vdW-DF2": 0.92, "optB88-vdW": 1.09, "spread": "0.24 eV (21%)"}, "vibrations": "calculated", "log10_rate_per_molecule_per_second": {"r²SCAN+rVV10": [4.2, 5.9, 7.1], "rev-vdW-DF2": [4.6, 6.3, 7.4], "optB88-vdW": [4.2, 5.9, 7.1], "spread": [0.4, 0.4, 0.3]}, "notes_on_the_results": {"doubts": ["A stretch of its way has no located saddle, and a higher one may lie there.", "The layer is crowded, in that its weakest molecule gains 0.4 eV less than a lone one in r²SCAN+rVV10. Any one molecule's loss can relieve that, so a fast loss may only thin the layer."]}}}, "SiO₂": {"form": "a layer of C₃H₇O and H from iPrOH, held by O–Si bonds, in which each molecule has opened one of the face's own bonds (iPrOH → C₃H₇O* + H*)", "doubts": ["Some of these results are doubtful; see the notes after them."], "molecules_in_the_cell": 2, "molecules_per_nm2": 1.4, "height_Å": 3.8, "bonds_to_the_face": {"O–Si": {"for_each_molecule": 1.0, "mean_Å": 1.61}}, "hydrogen_bonds": {"the face's O–H to its O": {"for_each_molecule": 0.5, "mean_Å": 1.75}}, "share_of_the_face_hidden_from_above": 0.33, "widest_opening_from_above_Å": 7.3, "widest_opening_with_one_missing_Å": 10.6, "face's_protons_left_in_the_cell": {"O–H": 8}, "energy_of_adding_the_first_eV": {"r²SCAN+rVV10": -1.43, "rev-vdW-DF2": -1.35, "optB88-vdW": -1.52, "HSE06-D3(BJ)": -1.41, "ωB97M-V": -1.42, "spread": "0.17 eV (12%)"}, "notes_on_the_results": {"doubts": ["By r²SCAN+rVV10 this form wouldn't be taken up in 100 s at 100 Pa and then stay for a second, between 100 and 300 °C, so the layer may not form.", "The layer that we call full hides 33% of the face, not counting the face's own groups, and has an opening 7.3 Å wide. One more molecule can be added, and only our criterion on its energy stops the layer there.", "Its first molecule's energy is -1.43 eV in r²SCAN+rVV10, where the separate calculation of its reactions on the clean face gave -0.89, at another site or in another pose or cell.", "The layer with a hole lies 0.8 eV above the best packing of as many molecules, and one of its face's atoms is 3.2 Å from its place on the clean face. So the hole may be more reactive than a site that was never filled."]}}}, "precursor_on_a_full_layer": {"Ru(0001)": {"note": "These take the layer as given, though r²SCAN+rVV10 doesn't show it to stay at 150 or 250 or 350 °C.", "cell": "1.57 nm², with 166 atoms in the slab and its layer, 2×2 k-points and a cutoff of 540 eV", "not_searched": ["No attack on the inhibitor was searched, since none of the usual sorts suits it and this precursor."], "whole_molecule": {"held_by": "no bond or hydrogen bond, going by distances", "shortest_distances_Å": {"its O to an inhibitor's H": 2.6}, "height_of_its_Ru_above_the_undisturbed_layer's_highest_heavy_atom_Å": 2.8, "bader_charge_of_the_bound_molecule_e": -0.03, "binding_energy_eV": {"r²SCAN+rVV10": -0.49, "rev-vdW-DF2": -0.36, "optB88-vdW": -0.59, "spread": "0.23 eV (47%)"}, "vibrations": "estimated", "desorption": {"log10_rate_constant_per_second": {"r²SCAN+rVV10": ["at once", "at once", "at once"], "rev-vdW-DF2": ["at once", "at once", "at once"], "optB88-vdW": [11.8, 12.9, "at once"]}}}, "fastest_reaction_by_r²SCAN+rVV10_at_250_C": {"equation": "Ru(tmm)(CO)₃ → C₇H₅O₃Ru* + H*, by C–H scission", "doubts": ["Some of these results are doubtful; see the notes after them."], "sort": "scission of one of its C–H bonds", "lengths_at_its_top_Å": {"C–H, parting": 1.51}, "barrier_eV": {"r²SCAN+rVV10": 0.75, "rev-vdW-DF2": 1.08, "optB88-vdW": 1.29, "spread": "0.54 eV (72%)"}, "top_eV": {"r²SCAN+rVV10": 0.26, "rev-vdW-DF2": 0.72, "optB88-vdW": 0.7, "spread": "0.46 eV (177%)"}, "reaction_energy_eV": {"r²SCAN+rVV10": -0.55, "rev-vdW-DF2": -0.01, "optB88-vdW": -0.03, "spread": "0.54 eV (98%)"}, "vibrations": "estimated", "log10_prefactor_per_second_at_250_C": 11.7, "notes_on_the_results": {"doubts": ["By r²SCAN+rVV10 at 250 °C its H could return within a second, so its rate holds only if that H is carried off."]}}, "log10_rate_of_the_fastest_reaction_per_site_per_second": {"r²SCAN+rVV10": [-3.2, -3.0, -2.8], "rev-vdW-DF2": [-8.7, -7.4, -6.5], "optB88-vdW": [-8.4, -7.2, -6.3], "spread": [5.5, 4.4, 3.7]}}, "SiO₂": "It wasn't calculated, since this layer isn't shown to stay at any of these temperatures, by any of the methods."}, "precursor_on_a_layer_with_one_molecule_missing": {"Ru(0001)": {"note": "These take the layer as given, though r²SCAN+rVV10 doesn't show it to stay at 150 or 250 or 350 °C.", "cell": "1.57 nm², with 155 atoms in the slab and its layer, 2×2 k-points and a cutoff of 540 eV", "doubts": ["Some of these results are doubtful; see the notes after them."], "not_searched": ["No further reaction was searched, since in the learned potential the precursor reacts freely with the face itself."], "whole_molecule": {"held_by": "bonding of its C to the face's Ru, bonding of its Ru to the face's Ru and bonding of its O to the face's Ru", "shortest_distances_Å": {"its C to the face's Ru": 1.92}, "height_of_its_Ru_above_the_undisturbed_layer's_highest_heavy_atom_Å": -1.4, "bader_charge_of_the_bound_molecule_e": -1.28, "binding_energy_eV": {"r²SCAN+rVV10": -3.17, "rev-vdW-DF2": -2.53, "optB88-vdW": -2.49, "spread": "0.68 eV (21%)"}, "vibrations": "estimated", "desorption": {"log10_prefactor_per_second_at_250_C": 19.5, "log10_rate_constant_per_second": {"r²SCAN+rVV10": [-18.1, -10.9, -6.0], "rev-vdW-DF2": [-10.5, -4.7, -0.9], "optB88-vdW": [-9.9, -4.3, -0.5], "spread": [8.2, 6.6, 5.5]}}}, "fastest_reaction_by_r²SCAN+rVV10_at_250_C": {"equation": "Ru(tmm)(CO)₃ → Ru(tmm)(CO)₂* + CO*", "doubts": ["Some of these results are doubtful; see the notes after them."], "sort": "scission of its Ru–CO bond", "lengths_at_its_top_Å": {"Ru–C, parting": 3.41}, "barrier_eV": {"r²SCAN+rVV10": 0.26, "rev-vdW-DF2": 0.21, "optB88-vdW": 0.21, "spread": "0.05 eV (19%)"}, "top_eV": {"r²SCAN+rVV10": -2.91, "rev-vdW-DF2": -2.33, "optB88-vdW": -2.27, "spread": "0.64 eV (22%)"}, "reaction_energy_eV": {"r²SCAN+rVV10": -3.23, "rev-vdW-DF2": -2.58, "optB88-vdW": -2.55, "spread": "0.68 eV (21%)"}, "vibrations": "estimated", "log10_prefactor_per_second_at_250_C": 12.8, "notes_on_the_results": {"doubts": ["By r²SCAN+rVV10 at 250 °C its product mostly falls back, so its rate rests on the assumed further step, and would be higher if that is quicker, as when its parts move apart on the metal or one of them desorbs.", "Its saddle wasn't followed down to the reactants and the products.", "The search moved inhibitors by up to 2.6 Å across the face, and the energies include that. No barrier to those moves was calculated, so the layer may block more than this shows."]}}, "log10_rate_of_the_fastest_reaction_per_site_per_second": {"r²SCAN+rVV10": [1.2, 1.1, 1.0], "rev-vdW-DF2": [1.0, 0.9, 0.8], "optB88-vdW": [1.3, 1.1, 1.0], "spread": [0.3, 0.2, 0.2]}, "notes_on_the_results": {"doubts": ["The search moved inhibitors by up to 2.6 Å across the face, and the energies include that. No barrier to those moves was calculated, so the layer may block more than this shows."]}}, "SiO₂": "It wasn't calculated, since this layer isn't shown to stay at any of these temperatures, by any of the methods."}, "comparison": {"about": "These are calculated steps on ideal slabs, and no forecast of whether or where a film grows, even where the methods agree. A rule that we built on such steps called 22 of 50 published cases of selective deposition rightly (44%), where always saying “no selectivity” gets 25. What follows comes from the same states as the rates above. The precursor's uptake is how often an empty site gains it for at least a second. Where the bound molecule stays that long, every collision is assumed to count, less any that a calculated saddle before that state turns back. Otherwise it's the collisions times the chance of its likeliest reaction that leaves its central atom there. It has a range where a product can fall back or carry that atom off, or where the whole molecule, if it ignored its neighbours, would fill most sites but leaves within a second, as the further step that uses that state up takes a second or no time. Where r²SCAN+rVV10 has a by-product leave within that second, its calculated exit is the further step, and gives no range. By our own criterion the inhibitor stays where a lone molecule takes the layer's form within 100 s at 100 Pa, and then can't return to the gas within a second. A form that loses an H to a metal, or an acidic one to a bare metallic nitride's N or a metal's adsorbed O (whose hop to the metal is assumed), stays instead unless it's over 0.2 eV uphill in free energy, with that H adsorbed or gone as H₂ at 0.1 Pa, and always where we lack the H's energy. The layer is then taken to be complete, unless heat removes one of its molecules, or takes one over the top of a scission on a metal (other than a β hydrogen's), within a second, which may only thin it, and the precursor then has no rate. Nor has it where a form that wouldn't last crosses such a top, or loses one of two fragments other than H, sooner than it returns to the gas. Otherwise, where no form stays the surface is taken to be clean, though a few molecules may still break there, and where only another form does, whose layer wasn't calculated, the precursor has no rate. A layer is full by our own cut-off on what a further molecule gains, and a missing molecule's site is as it was before the inhibitor came. Further bonds, cross-links and reactions of a molecule's leftover ligands are left out, and only a few sorts of loss were searched. A form that has given off a by-product is assumed not to return, though on a hydroxylated oxide it might, by taking a neighbouring OH's proton.", "the_inhibitor's_fate": {"Ru(0001)": {"r²SCAN+rVV10": ["thins or decomposes", "thins or decomposes", "thins or decomposes"], "rev-vdW-DF2": ["thins or decomposes", "thins or decomposes", "thins or decomposes"], "optB88-vdW": ["thins or decomposes", "thins or decomposes", "thins or decomposes"]}, "SiO₂": {"r²SCAN+rVV10": ["doesn't stay by the paths that were found", "doesn't stay by the paths that were found", "has no known fate (its layer's energies and a lone molecule's disagree)"], "rev-vdW-DF2": ["doesn't stay by the paths that were found", "doesn't stay by the paths that were found", "has no known fate (its layer's energies and a lone molecule's disagree)"], "optB88-vdW": ["doesn't stay by the paths that were found", "has no known fate (its layer's energies and a lone molecule's disagree)", "has no known fate (its layer's energies and a lone molecule's disagree)"], "HSE06-D3(BJ)": ["doesn't stay by the paths that were found", "doesn't stay by the paths that were found", "doesn't stay by the paths that were found"], "ωB97M-V": ["doesn't stay by the paths that were found", "doesn't stay by the paths that were found", "doesn't stay by the paths that were found"]}}, "log10_of_the_precursor's_uptake_on_Ru(0001)_over_that_on_SiO₂": {"without the inhibitor": {"r²SCAN+rVV10": [7.6, 8.0, "7.0 to 9.6"], "rev-vdW-DF2": [8.5, "7.9 to 9.6", "7.5 to 11.0"], "optB88-vdW": [4.5, "4.7 to 6.4", "4.8 to 8.3"], "spread": [4.0, 3.3, 2.7]}}, "at_250_C": {"the inhibitor": "By r²SCAN+rVV10, on Ru(0001) the inhibitor thins or decomposes, and on SiO₂ it doesn't stay by the paths that were found. On Ru(0001) heat removes a better-held molecule of the layer in very roughly 10^-6 s (C₃H₇O* → C₃H₆O + H*, +1.2 eV). What that leaves can differ from the calculated gap. On SiO₂ the inhibitor would react in about 10^3.1 s, so a longer dose or a slightly lower barrier would leave some of it. By optB88-vdW, on SiO₂ it has no known fate (its layer's energies and a lone molecule's disagree).", "without the inhibitor": "By r²SCAN+rVV10, on Ru(0001) the precursor binds by 4.2 eV and stays, and is assumed to be taken up at every collision, which is an upper limit, as any barrier on its way in is left out. On Ru(0001) its bound state already has a bond far longer than in the gas, and so is partly reacted. On SiO₂ the precursor is taken up by reacting (O–H* + Ru(tmm)(CO)₃ → O–Ru(CO)₃(tmm·H)*), at about 10^-4 s⁻¹. Its calculated uptake is at least tenfold faster on Ru(0001) by all 3 methods."}}, "run_times": {"about": "Measured hours of all the calculations that this pair draws on, most of which other records share. A card is a GPU.", "programs": ["dft", "dft", "PET-MAD-S 1.6.0", "simple-dftd3 1.7"], "r²SCAN+rVV10": {"core_hours": 1601.0}, "rev-vdW-DF2": {"core_hours": 313.88}, "optB88-vdW": {"core_hours": 224.86}, "HSE06-D3(BJ)": {"core_hours": 8.14, "card_hours": 0.09}, "ωB97M-V": {"core_hours": 14.61, "card_hours": 0.19}, "searches, and other runs": {"core_hours": 714.08, "card_hours": 0.27}}}